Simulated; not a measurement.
{"film": "amorphous In–Zn oxide (In:Zn = 1:5)", "defect": "an oxygen vacancy", "method": "Plane-wave PAW DFT in VASP 6.6.1, with the potentials In_d, Ga_d_GW, Zn, O and H, at 450 eV, in a periodic amorphous cell of about 72 metal atoms, made self-consistent at the one k-point (¼, ¼, ¼). Each run begins with a rough one in PBEsol, which in a charged cell gives a BRMIX warning, as it starts from neutral atoms. Every run is a single point at a structure that r²SCAN relaxed in our DFT code, in a cell that a learned potential had quenched. A defect's structure is a minimum from a search about one site. It needn't be the lowest there, nor its charge the stable one. The cell has one defect for about 100 O, and a uniform background cancels any charge. Its O are matched to the perfect film's by the least movement, which also names any vacant site, and a distance from the defect is from the nearest of that site and its H. The O K edge is the absorption of X-rays by one O's 1s electron, in the dipole approximation, as the mean of three polarisations. The cell is made self-consistent, without spin, with a whole 1s electron or half of one taken from that O and from the cell, in the meta-GGA r²SCAN or LAK. With that density held, the empty levels are found at four special k-points. A line's energy is its level, plus the cost in total energy of the whole hole in the same functional, plus one constant for each method, which puts crystalline ZnO's highest peak at 537.6 eV, the median of seven published spectra, which span 1.1 eV. Lines are Gaussians, 1 eV wide at half height, and there are no vibrations or excitations of a second electron. Everything is for 528 to 548 eV. The edge is where the cross-section first reaches 0.25 Mb, the mean energy is weighted by it, and a peak is a maximum that stands out by 3% of the highest. An initial-state shift is the depth of r²SCAN's 1s level with no hole, less the mean in the perfect cell. For that, the levels of the half of the atoms that lie furthest from the defect are aligned with the perfect cell's. The O is the hydroxyl's, or at a vacancy the one within 4 Å whose level the vacancy changes most, up or down. It's compared with the O at the same site of the perfect film. A film's spectrum would be the mean over all its O. In, Ga and Zn count as bonded to O within 2.65, 2.35 and 2.5 Å, and to H within 2.45, 2.2 and 2.25, and H to O within 1.3.", "film's_making": "The film is modelled by 6 cubic, periodic and stoichiometric cells of 150 atoms, with no surface and no hydrogen of their own. A learned potential cooled each from a melt, at 30 K/ps from 1,900 to 700 K, at no pressure. Most compositions were cooled more slowly, but those like this one then tend to crystallise. 2 more of this film's cells were dropped for beginning to crystallise. r²SCAN relaxed the cells to zero pressure, though a cube keeps a shear stress of about 1 GPa, and aged them: it put a vacancy (neutral, and +2) or a proton at each O, or a hydride beside each metal atom, relaxed, undid that and relaxed again, and kept any form that was over 0.04 eV lower with no O–O or metal–metal bond. A wider search can still find lower ones. A sputtered or ALD film isn't made so, and its structure may differ.", "known_errors": "At three sites in r²SCAN with a whole hole, a 3×3×3 mesh in place of the four k-points changed the cross-section by 1% on average, and moved the edge and peaks by at most 0.1 eV, though a faint peak can come or go. No larger cell was tried, and no second code has repeated a spectrum.", "lab_check": "Six measured peaks of crystalline β-Ga₂O₃, In₂O₃ and Mg(OH)₂ were compared with our nearest ones. On the scale that we had fixed beforehand, from the highest peaks of ZnO and MgO, r²SCAN's with a whole hole were 1.0 eV off on average, or 30% of the peaks' spacing, which misses our bar of 15%. That matched different peaks of MgO, so after seeing the spectra we set the scale here on ZnO alone. On it the miss is 0.5 eV (15%) with a whole hole in either functional, which is no fresh test. Half a hole does as well on the oxides, but gives no separate first peak in the hydroxide. The heights weren't checked, and we found no measured spectrum of a film like these or of a defect.", "series": "O K edges: oxygen vacancies in amorphous In–Zn oxide (In:Zn = 1:5)", "cell": {"name": "cell 4, site 115", "atoms_with_no_defect": "In12 Zn60 O78", "side_Å": 12.29, "film's_density_g/cm³": 5.92}, "charge": "0", "metals_about_the_vacant_site_in_the_perfect_film": "Zn4", "atoms_within_4_Å_of_the_defect_or_described_below,_by_their_numbers_in_this_cell,_xyz_in_Å": "the vacant site: 0.00 0.00 0.00; Zn 44: 0.48 -0.57 -1.41; Zn 53: -0.46 1.63 -0.36; Zn 71: 1.42 0.36 0.97; Zn 68: -1.33 -1.20 0.98; O 138: 0.61 -1.31 1.68; O 101: 0.90 -2.51 -1.10; O 119: -1.71 0.09 2.43; O 114: -2.45 -1.68 -0.62; O 131: 2.24 0.16 -2.23; O 104: -2.19 2.29 0.28; O 134: -0.44 2.22 -2.28; O 72: -0.76 -1.16 -2.99; O 135: 3.15 1.00 0.56; O 136: 0.40 3.27 0.69; O 97: 1.34 1.16 2.90; Zn 55: 1.37 1.86 -2.51; In 0: -0.03 -0.36 3.57; Zn 35: -0.13 -3.71 0.00; In 5: -2.77 -0.63 -2.45; Zn 56: -2.84 1.69 2.02; Zn 49: 0.42 2.84 2.63; Zn 50: 3.87 0.13 -0.97", "about_this_form": ["In r²SCAN this form's highest filled level lies 0.3 to 0.7 eV under the conduction edge. "], "O": "atom 135", "is": "the most changed O within 4 Å", "neighbours_(and_how_many_O_each_metal_has)": "Zn at 1.88 Å (3 O), Zn at 1.90 Å (4 O), Zn at 1.92 Å (4 O)", "from_the_defect_Å": 3.35, "in_the_perfect_film": "Zn at 1.93 Å (4 O), Zn at 1.96 Å (4 O), Zn at 1.99 Å (4 O), Zn at 2.28 Å (4 O)", "moved_from_there_Å": 0.8, "initial-state_shift_in_r²SCAN_eV": -0.47, "of_which_the_change_from_the_perfect_film_eV": -0.67, "absorption_in_the_perfect_film": {"cross-section_in_Mb_at_every_0.5_eV_from_528_eV": {"r²SCAN, whole hole": "0.00 0.00 0.00 0.00 0.00 0.02 0.06 0.17 0.36 0.62 0.95 1.15 1.10 1.04 0.90 0.76 0.64 0.52 0.46 0.51 0.58 0.56 0.50 0.46 0.52 0.57 0.52 0.49 0.49 0.47 0.43 0.39 0.38 0.39 0.42 0.46 0.49 0.53 0.54 0.55 0.53", "r²SCAN, half a hole": "0.00 0.00 0.00 0.00 0.02 0.06 0.13 0.24 0.38 0.58 0.86 1.08 1.25 1.20 1.09 0.98 0.80 0.65 0.61 0.68 0.70 0.63 0.56 0.57 0.62 0.64 0.62 0.63 0.61 0.55 0.49 0.46 0.46 0.48 0.51 0.53 0.57 0.60 0.62 0.64 0.61", "LAK, whole hole": "0.00 0.00 0.00 0.00 0.00 0.02 0.08 0.21 0.42 0.70 1.01 1.14 1.06 0.98 0.83 0.69 0.57 0.48 0.44 0.50 0.56 0.53 0.46 0.43 0.50 0.56 0.51 0.47 0.47 0.45 0.41 0.38 0.37 0.38 0.41 0.45 0.49 0.52 0.54 0.54 0.52"}, "peaks_in_eV_(and_Mb)": {"r²SCAN, whole hole": "533.6 (1.15), 538.1 (0.58), 540.4 (0.57)", "r²SCAN, half a hole": "534.1 (1.26), 537.8 (0.70), 540.3 (0.64)", "LAK, whole hole": "533.4 (1.14), 538.0 (0.56), 540.5 (0.56)"}, "edge_eV": {"r²SCAN, whole hole": 531.73, "r²SCAN, half a hole": 531.52, "LAK, whole hole": 531.61}, "mean_energy_eV": {"r²SCAN, whole hole": 538.82, "r²SCAN, half a hole": 538.91, "LAK, whole hole": 538.75}}, "absorption_with_the_defect": {"cross-section_in_Mb_at_every_0.5_eV_from_528_eV": {"r²SCAN, whole hole": "0.00 0.00 0.00 0.01 0.03 0.08 0.18 0.33 0.47 0.59 0.64 0.65 0.67 0.68 0.69 0.66 0.62 0.64 0.68 0.69 0.70 0.77 0.82 0.79 0.66 0.52 0.46 0.44 0.41 0.39 0.38 0.39 0.42 0.41 0.38 0.39 0.42 0.38 0.32 0.31 0.35", "r²SCAN, half a hole": "0.00 0.00 0.01 0.04 0.09 0.17 0.28 0.39 0.52 0.59 0.61 0.64 0.69 0.73 0.73 0.70 0.69 0.73 0.77 0.78 0.83 0.91 0.98 0.94 0.80 0.68 0.61 0.56 0.50 0.48 0.49 0.52 0.50 0.45 0.46 0.49 0.45 0.38 0.35 0.38 0.42", "LAK, whole hole": "0.00 0.00 0.00 0.01 0.04 0.09 0.21 0.37 0.50 0.61 0.65 0.66 0.66 0.67 0.67 0.62 0.59 0.63 0.67 0.67 0.69 0.76 0.81 0.76 0.62 0.49 0.43 0.42 0.40 0.38 0.37 0.38 0.39 0.38 0.36 0.38 0.41 0.37 0.31 0.30 0.34"}, "peaks_in_eV_(and_Mb)": {"r²SCAN, whole hole": "534.9 (0.69), 539.1 (0.83), 544.1 (0.42), 546.0 (0.42)", "r²SCAN, half a hole": "534.8 (0.74), 539.1 (0.99), 543.5 (0.52), 545.5 (0.49)", "LAK, whole hole": "534.8 (0.67), 539.0 (0.81), 544.0 (0.40), 545.9 (0.41)"}, "edge_eV": {"r²SCAN, whole hole": 531.25, "r²SCAN, half a hole": 530.87, "LAK, whole hole": 531.12}, "mean_energy_eV": {"r²SCAN, whole hole": 538.65, "r²SCAN, half a hole": 538.75, "LAK, whole hole": 538.54}}, "change_from_the_perfect_film_eV": {"edge": {"r²SCAN, whole hole": -0.49, "r²SCAN, half a hole": -0.65, "LAK, whole hole": -0.49}, "mean energy": {"r²SCAN, whole hole": -0.17, "r²SCAN, half a hole": -0.16, "LAK, whole hole": -0.21}}, "run_times": ["r²SCAN ground state, with core levels and field gradients, in VASP, 2 runs (149 to 150 atoms): 320 to 481 s each on 16 vCPUs (AMD EPYC).", "r²SCAN single point with a core hole, and its absorption at that density, in VASP, 2 runs (149 to 150 atoms): 1,602 to 1,660 s each on 16 vCPUs (AMD EPYC).", "r²SCAN single point with half a core hole, and its absorption at that density, in VASP, 2 runs (149 to 150 atoms): 657 to 1,546 s each on 16 vCPUs (AMD EPYC, Intel Xeon).", "LAK single point with a core hole, and its absorption at that density, in VASP, 2 runs (149 to 150 atoms): 1,277 to 1,862 s each on 16 vCPUs (AMD EPYC).", "LAK ground state, with core levels and field gradients, in VASP, 2 runs (149 to 150 atoms): 472 to 732 s each on 16 vCPUs (AMD EPYC)."]}